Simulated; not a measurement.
{"formula": "LaHf2CuP4", "space_group": "Cmcm", "property": "orbital make-up of the electronic states", "method": {"name": "r²SCAN, with Löwdin's projections of the states", "program": "our DFT code", "known_error": "In our tests on 61 crystals, our DFT code and VASP agreed within 0.05 eV on a centre and 1 point on a share nine times in ten, but another choice of orbitals often changes a share by 10 to 60% of itself, and typically moves a centre by 0.1 eV, or by 0.3 for an early metal's d and 0.7 for a metal's p."}, "notes": ["Our DFT code projects the states on free atoms' orbitals, made orthogonal by Löwdin's method, and our own script averages over energy, so counts and shares are approximate.", "A shell's centre is the mean energy of the middle 80% of its filled states, over all its element's atoms, and its marks are the means around their 10% and 90% points. Its count includes its share of the bonds, so a formally empty shell has one too.", "Energies are from the Fermi level, and states are counted down to −12 eV, or −17 for La 5d, Hf 5d and P 3p. A shell may have gaps between its marks, so its centre is a mean and needn't be a level. Weight in a distant band can pull a mark far out, and the centre too.", "Densities of states are of both spins, and are converged to about 5%, except beside narrow peaks and in dips. Those at the Fermi level are averaged over about 0.1 eV, so beside a steep edge they take in its tail.", "The rest of the states lies in shells that aren't named, such as most elements' outer s, or in no orbital, as between the atoms. Most metals' empty p shells aren't projected on, so their neighbours' counts and shares take in part of that weight.", "The d shell of La is wide enough to take in part of the neighbours' states, so its weight in the filled states and at the Fermi level can be too high.", "The f shell of La is empty in the free atom, so its count is mixed in from other states, and its weight in the filled states and at the Fermi level depends much on the projection.", "These states are calculated without spin–orbit coupling, which would split Hf 5d."], "values": {"filled_shells": {"La 5d": {"electrons_per_atom": 2.0, "centre_eV": null, "lower_mark_eV": null, "upper_mark_eV": -1.2}, "La 4f": {"electrons_per_atom": 0.2, "centre_eV": -1.87, "lower_mark_eV": -5.6, "upper_mark_eV": -0.4}, "Hf 5d": {"electrons_per_atom": 2.9, "centre_eV": null, "lower_mark_eV": null, "upper_mark_eV": -1.3}, "Cu 3d": {"electrons_per_atom": 9.7, "centre_eV": -3.73, "lower_mark_eV": -4.9, "upper_mark_eV": -1.8}, "P 3p": {"electrons_per_atom": 3.9, "centre_eV": -3.2, "lower_mark_eV": -5.3, "upper_mark_eV": -1.1}}, "states_at_the_fermi_level_per_eV_per_atom": 0.15, "mean_states_per_eV_per_atom_in_ranges_from_the_fermi_level": {"−1.5 to 0 eV": 0.39, "−0.3 to 0 eV": 0.15, "0 to 0.3 eV": 0.13, "0 to 1.5 eV": 0.28}, "shares_at_the_fermi_level_percent": {"P 3p": 48, "Hf 5d": 28, "Cu 3d": 8, "La 4f": 5, "La 5d": 5, "the rest": 5}, "states_at_the_fermi_level_per_eV_per_atom_of_its_element": {"La 5d": 0.058, "La 4f": 0.064, "Hf 5d": 0.16, "Cu 3d": 0.087, "P 3p": 0.14}}, "structure": {"cell": {"a": 3.82, "b": 12.653, "c": 12.975}, "sites": [["La", "4c", 0, 0.1148, 0.25], ["Hf", "8f", 0, 0.3684, 0.061], ["Cu", "4c", 0, 0.8469, 0.25], ["P", "4a", 0, 0, 0], ["P", "4c", 0, 0.4437, 0.25], ["P", "8f", 0, 0.2669, 0.6136]], "relaxed_in": "r²SCAN", "starting_structure": "a calculated one from the Alexandria database"}, "ground_state": {"method": "r²SCAN", "program": "our DFT code", "energy_above_hull_meV_per_atom": 0, "magnetic_order": "none"}, "notes_on_the_results": {"notes": ["Part of La 5d lies far down, among the s bands, which pull its lower mark down to −10.0 eV, and can pull its centre too, which comes out at −3.62 eV, so neither is given as a value.", "Part of Hf 5d lies far down, among the s bands, which pull its lower mark down to −9.3 eV, and can pull its centre too, which comes out at −3.68 eV, so neither is given as a value.", "Within 1.5 eV of the Fermi level the density of states, per eV and atom and averaged over about 0.1 eV, is highest (0.77) at the upper end of that range. Within 1.5 eV of the Fermi level it is lowest (0.11) at +0.50 eV."]}, "run_times": {"this_property": ["Our DFT code, r²SCAN single point with density of states (16 atoms, 300 k-points, 1,620-point k-mesh for the density of states): 73 s on 16 vCPUs (AMD EPYC)."]}}